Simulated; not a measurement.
{"formula": "La2Ni4Ge3As", "space_group": "P4mm", "property": "relaxed structure and formation energy", "method": {"name": "r²SCAN", "program": "dft", "known_error": "On alloys and other crystals with few anions or none in our tests, it missed measured formation enthalpies by 0.05 eV per atom and volumes by 1.5% on average. Its competing phases and elements may have used any of our builds. Put on one zero, their energies agreed within 0.13 meV per atom in nine of ten, but about one magnetic run in fifty ended in another state."}, "notes": ["A learned potential took the relaxation's first steps, and DFT finished it. No distortion of lower symmetry was looked for, except any that an order of spins or orbitals brings, so the crystal may be unstable against one.", "The hull is built from a list of measured and predicted phases of these elements, in the same method. Most of those were relaxed by a learned potential and then loosely by DFT, which in a few left the potential's cell as it was.", "In our tests the cohesive energies of 22 transition metals missed by 0.4 eV per atom on average, and a compound carries its elements' errors in proportion.", "The states at the Fermi level are averaged over about 0.1 eV.", "A label such as La1 counts that element's sites, in the structure's order.", "Our list of phases has no other structure of this formula, so none was compared."], "values": {"formation_energy_eV_per_atom": -0.762, "energy_above_hull_meV_per_atom": 43, "cohesive_energy_eV_per_atom": 4.86, "band_gap_eV": 0.0, "states_at_fermi_level_per_eV_per_atom": 0.65, "unenhanced_sommerfeld_coefficient_mJ_per_K2_per_mol_of_atoms": 1.52, "density_g_per_cm3": 7.74, "volume_Å3_per_atom": 17.29, "magnetic_order": "none", "dimensions_of_bonding": 3, "is_polar": true, "nearest_neighbours_Å": {"Ni–Ge": 2.35, "Ni–As": 2.38, "La–Ge": 3.23, "La–Ni": 3.23}, "neighbours": {"La1": "8 Ni (4 at 3.23 and 4 at 3.25 Å), 4 As at 3.23 Å and 4 Ge at 3.27 Å [2 more Ge at 3.63 to 3.65 Å]", "La2": "8 Ge (4 at 3.23 and 4 at 3.25 Å) and 8 Ni (4 at 3.24 and 4 at 3.26 Å) [1 more Ge at 3.60 Å]", "Ni1": "2 As at 2.38 Å, 2 Ge at 2.38 Å, 4 Ni at 2.95 Å and 4 La (2 at 3.23 and 2 at 3.24 Å)", "Ni2": "4 Ge (2 at 2.35 and 2 at 2.38 Å), 4 Ni at 2.95 Å and 4 La (2 at 3.25 and 2 at 3.26 Å)", "Ge1 and Ge2": "4 Ni at 2.38 Å, 1 Ge at 2.68 Å and 4 La at 3.23 to 3.25 Å [1 more La at 3.63 to 3.65 Å]", "Ge3": "4 Ni at 2.35 Å, 1 As at 2.74 Å and 4 La at 3.27 Å [1 more La at 3.60 Å]", "As": "4 Ni at 2.38 Å, 1 Ge at 2.74 Å and 4 La at 3.23 Å"}, "lowest_mixture_of_other_formulas": [{"formula": "LaNi5Ge3", "space_group": "Cmcm", "share_of_atoms": 0.6, "formation_energy_eV_per_atom": -0.518, "structure_is_from": "Alexandria"}, {"formula": "LaAs", "space_group": "Fm-3m", "share_of_atoms": 0.2, "formation_energy_eV_per_atom": -1.838, "structure_is_from": "the Materials Project"}, {"formula": "LaNiGe2", "space_group": "Cmcm", "share_of_atoms": 0.133, "formation_energy_eV_per_atom": -0.809, "structure_is_from": "the Materials Project"}, {"formula": "NiGe", "space_group": "Pnma", "share_of_atoms": 0.067, "formation_energy_eV_per_atom": -0.263, "structure_is_from": "the Materials Project"}], "energy_above_that_mixture_meV_per_atom": 43}, "structure": {"cell": {"a": 4.167, "c": 9.957}, "sites": [["La", "1a", 0, 0, 0], ["La", "1b", 0.5, 0.5, 0.4968], ["Ni", "2c", 0.5, 0, 0.248], ["Ni", "2c", 0.5, 0, 0.749], ["Ge", "1a", 0, 0, 0.3646], ["Ge", "1a", 0, 0, 0.6338], ["Ge", "1b", 0.5, 0.5, 0.8585], ["As", "1b", 0.5, 0.5, 0.1333]], "relaxed_in": "r²SCAN", "before_relaxation": {"source": "a calculated one, made by putting other elements into a structure from the Materials Project or the Crystallography Open Database and relaxing it with the learned potential PET-OMat", "space_group": "P4mm", "cell": {"a": 4.174, "c": 10.022}, "sites": [["La", "1a", 0, 0, 0], ["La", "1b", 0.5, 0.5, 0.4968], ["Ni", "2c", 0.5, 0, 0.2479], ["Ni", "2c", 0.5, 0, 0.7491], ["Ge", "1a", 0, 0, 0.3664], ["Ge", "1a", 0, 0, 0.632], ["Ge", "1b", 0.5, 0.5, 0.8621], ["As", "1b", 0.5, 0.5, 0.1321]]}}, "notes_on_the_results": {"notes": ["Through its 4 As, La1 shares edges with 4 La, and corners with 4 La (La–As–La 131°). That count leaves out Ni and Ge.", "The formation energy is relative to double hcp La, ferromagnetic fcc Ni, diamond Ge and black As (not its usual form).", "No lower state came from starting with parallel or opposed spins. The first, coarse run had moments, which died in the relaxation."]}, "run_times": {"relaxation_and_ground_state": ["The learned potential PET-OMat, first guess at the structure, which DFT may not use (10 atoms): 9 s on 4 vCPUs (AMD EPYC).", "r²SCAN single point, 11 runs (10 atoms): from 10 s (196 k-points, light settings) to 51 s (196 k-points, spin-polarised, light settings) on 4 vCPUs, summing to 5.0 min.", "r²SCAN relaxation, 2 runs (10 atoms, 256 k-points, spin-polarised, 4 steps): 40 to 98 s each on 4 vCPUs.", "r²SCAN single point with band energies (10 atoms, 256 k-points, bands at 144 k-points): 39 s on 4 vCPUs (Intel Xeon 6975P-C).", "Together these used 32 vCPU-minutes."]}}